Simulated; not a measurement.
{"material": "amorphous As₄₉Se₅₁", "family": "chalcogenide glasses", "design": {"Ge": 0, "As": 49, "Sb": 0, "Si": 0, "Ga": 0, "chalcogens": {"Se": 100}}, "nominal_atomic_percent": {"As": 49, "Se": 51.0}, "method": "A learned potential (a NEP fitted to r²SCAN-D3) cooled 16 melts of about 400 atoms from 1400 K at 0.5 K/ps in LAMMPS. The melts were cooled under 0.1 GPa, which was then released. The densities and neighbours are the potential's, at 300 K, over the 16 that stayed amorphous. The mean coordination counts an atom's neighbours, which lie within 1.18 times the sum of the covalent radii. The neighbours are counted in the same way. The rest are means over small cells, which the potential quenched faster. r²SCAN-D3 in the DFT code relaxed the atoms without spin, in a cell whose volume the potential had set, and HSE06 was run on the result. A gap lies between a cell's highest filled and lowest empty levels at Γ. The gap without tail states leaves about four orbitals per hundred atoms out of each band. The formation energy is from the elements' crystals, with no correction. The quench is many orders of magnitude faster than any real melt's, and the glass has no hydrogen or pores, so a deposited film may be denser or lighter. This composition may crystallise or unmix when it is really melted. In tests r²SCAN-D3 lowered the potential's resting cells by 20 to 75 meV/atom, so the potential's structures are approximate.", "check_against_measurements": {"summary": "This method's density was compared with 44 bulk chalcogenide glasses. It was 5% low on average and 12% low at worst, and a change between any two was off by 4.4% (root mean square). Between like glasses of one series it did no better than keeping the volume of an atom constant. The error follows the composition, for a reason that is unchecked. Ge–As–Se glasses with at most 25% Ge and at least 60% Se were 6 to 10% too light and GeS₂ 12%, while selenides with 33 to 40% Ge were within 2%, glasses with Ga within about 3%, and tellurides 0 to 5% too light. The number density is the same quantity over the known mean mass, so it has the same errors. No deposited film was compared, and nor was any gap, formation energy or coordination number.", "properties": {"density": {"bar": "met", "least_change_taken_as_resolved": "13%"}, "number density": {"bar": "met", "least_change_taken_as_resolved": "13%"}}}, "density_g_per_cm3": {"mean": 4.27, "standard_error": 0.011}, "atoms_per_nm3": {"mean": 33.404, "standard_error": 0.085}, "mean_coordination": {"mean": 2.503, "standard_error": 0.002}, "formation_energy_ev_per_atom": {"mean": -0.006, "standard_error": 0.003}, "r2scan_gap_ev": {"mean": 0.987, "standard_error": 0.122}, "r2scan_gap_without_tail_states_ev": {"mean": 1.591, "standard_error": 0.027}, "hse06_gap_ev": {"mean": 1.335, "standard_error": 0.161}, "hse06_gap_without_tail_states_ev": {"mean": 2.057, "standard_error": 0.03}, "each_glass_density_g_per_cm3": [4.249, 4.29, 4.294, 4.212, 4.253, 4.282, 4.179, 4.291, 4.263, 4.366, 4.29, 4.231, 4.261, 4.298, 4.253, 4.314], "neighbours": {"As": {"As": {"number": 0.933, "distance_angstrom": 2.521}, "Se": {"number": 2.077, "distance_angstrom": 2.431}}, "Se": {"As": {"number": 1.996, "distance_angstrom": 2.431}, "Se": {"number": 0.02, "distance_angstrom": 2.39}}}, "small_cells": {"asked": 6, "relaxed": 6, "with_hse06": 6, "whose_relaxation_ended_early": 0, "with_crystalline_order": 0}, "run_times": ["a learned potential's quench at 0.5 K/ps in LAMMPS, 4 melts to a run, 4 runs (400 atoms): 6,264 to 7,382 s each on 4 vCPUs (AMD EPYC).", "a learned potential's quench of 6 small cells in LAMMPS (81 atoms): 332 s on 4 vCPUs (AMD EPYC).", "r²SCAN-D3 relaxation, 6 runs (81 to 82 atoms): 184 to 358 s each on 16 vCPUs (AMD EPYC, Intel Xeon).", "r²SCAN-D3 single point, 6 runs (81 to 82 atoms): 10 to 24 s each on 16 vCPUs (AMD EPYC, Intel Xeon).", "HSE06 single point, 6 runs (81 to 82 atoms): 26 to 76 s each on 16 vCPUs (AMD EPYC, Intel Xeon)."]}